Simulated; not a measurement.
{"formula": "Ce2PuN2Se2", "space_group": "C2/m", "property": "band gap", "method": {"name": "HSE06, without phonons or spin–orbit coupling", "program": "dft", "known_error": "We have no test on such magnets, and in our tests on four magnetic dioxides of actinides HSE06 missed the measured gap by 0.3 eV on average."}, "notes": ["HSE06 with spin–orbit coupling isn't set up here for magnets.", "Spin–orbit coupling, which is left out, splits a partly filled f shell, and may change this gap markedly.", "Coordinates of k are in the reciprocal axes of the conventional cell.", "The remaining notes are on the crystal's structure and ground state.", "r²SCAN leaves the 4f electron of trivalent Ce at the Fermi level, which can make an insulator a metal. A partly filled 4f shell has several states in r²SCAN, and a calculation can end in one that is up to 0.1 eV per atom above the lowest.", "A partly filled 5f shell has several states in r²SCAN, and a calculation can end in one that is up to 0.1 eV per atom above the lowest, with another gap and another ranking of the magnetic orders. In our tests, r²SCAN's volumes for metals with moments on plutonium ran from 6% too small to 10% too large.", "The ground state's moments on plutonium are the spins alone, without the orbital moments that spin–orbit coupling brings. The real moments on plutonium, and their order, may be quite different, and in many such metals they vanish.", "DFT can miss strong correlation in the 5f bands of plutonium, so the real states at the Fermi level may be quite different.", "r²SCAN can give a metal moments that are too large, or that the real one lacks, and can choose the wrong order."], "values": {"band_gap_eV": 1.49, "gap_type": "direct", "valence_top_at": "zone-boundary point k = (0, 0, 0.5)", "conduction_bottom_at": "zone-boundary point k = (0, 0, 0.5)", "least_direct_gap_eV": 1.49}, "structure": {"cell": {"a": 12.414, "b": 3.959, "c": 7.283, "beta": 121.87}, "sites": [["Ce", "4i", 0.1931, 0, 0.7512], ["Pu", "2a", 0, 0, 0], ["N", "4i", 0.1935, 0, 0.077], ["Se", "4i", 0.4295, 0, 0.6614]], "relaxed_in": "r²SCAN", "starting_structure": "a calculated one from the Alexandria database"}, "ground_state": {"method": "r²SCAN", "program": "dft", "energy_above_hull_meV_per_atom": 0, "band_gap_eV": 0.0, "band_gap_with_spin_orbit_eV": 0.0, "magnetic_order": "ferromagnetic"}, "notes_on_the_results": {"notes": ["Both edges belong to the majority spin.", "The conduction bands are as low at a point near k = (0.67, 0, 0), to within 0.01 eV.", "The structure was relaxed as a metal's, since r²SCAN leaves it no gap.", "The remaining notes are on the crystal's structure and ground state.", "Spin–orbit coupling takes the ground state's density of states at the Fermi level from 0.40 to 0.16 per eV per atom."]}, "run_times": {"this_property": ["HSE06 single point with band energies, 2 runs (7 atoms, 108 k-points, bands at 14 k-points, spin-polarised): 11 to 15 min each on 16 vCPUs (AMD EPYC).", "PBEsol+U single point, with its SCF unconverged (7 atoms, 24 k-points, spin-polarised): 3.5 min on 4 vCPUs (Intel Xeon).", "PBEsol+U single point, 2 runs (7 atoms, 24 k-points, spin-polarised): 13 s to 3.4 min each on 4 vCPUs (Intel Xeon).", "PBEsol+U search for the lowest filling of the orbitals (7 atoms, 24 k-points, spin-polarised, light settings): 65 s on 4 vCPUs (Intel Xeon).", "Together these used 7.5 vCPU-hours."]}}